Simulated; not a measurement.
{"formula": "NpHO", "space_group": "R-3m", "property": "effective masses", "method": {"name": "r²SCAN without spin–orbit coupling or phonons, as the bare bands' conductivity masses, averaged over each edge's carriers at 300 K", "program": "The DFT code and BoltzTraP2 26.3.1"}, "notes": ["A carrier's mass is the harmonic mean over directions.", "The distance to the next band is the least at one k-point, among the states within 0.1 eV of the edge.", "The masses are averaged over magnetic domains.", "The moments are held in their order, which a real crystal may have lost at 300 K. Another order, even of nearly the same energy, can halve or double a heavy mass.", "In reality an actinide's 5f bands are much changed by spin–orbit coupling and by correlation, which are left out, so the figures for any edge that is made of them are only a rough guide.", "The remaining notes are on the crystal's structure and ground state.", "A partly filled 5f shell has several states in r²SCAN, and a calculation can end in one that is up to 0.1 eV per atom above the lowest, with another gap and another ranking of the magnetic orders.", "The ground state's moments on neptunium are the spins alone, without the orbital moments that spin–orbit coupling brings. The real moments on neptunium, and their order, may be quite different, or they may vanish.", "r²SCAN puts the filled 5f levels of neptunium too high and the empty ones too low, so the real gap may be much wider than r²SCAN's.", "With spin–orbit coupling a gap in r²SCAN is usually too narrow, so it needn't be nearer the real one than the gap without.", "r²SCAN can choose the wrong magnetic order, or give one to a crystal that really has none."], "caution": "Some of these results are doubtful; see the notes after them.", "values": {"electron_mass_mₑ": 1.9, "electron_masses_by_direction_mₑ": {"in the ab plane": 2.2, "along c": 1.4}, "electron_density_of_states_mass_mₑ": 4.7, "effective_density_of_conduction_states_at_300_K_per_cm3": 2.5e+20, "distance_to_the_next_conduction_band_of_its_spin_eV": 0.0, "hole_mass_mₑ": 5.3, "hole_masses_by_direction_mₑ": {"in the ab plane": 7.0, "along c": 3.5}, "hole_density_of_states_mass_mₑ": 12, "effective_density_of_valence_states_at_300_K_per_cm3": 1e+21, "distance_to_the_next_valence_band_of_its_spin_eV": 0.0}, "structure": {"cell": {"a": 3.898, "c": 19.152}, "sites": [["Np", "6c", 0, 0, 0.2458], ["O", "6c", 0, 0, 0.1207], ["H", "6c", 0, 0, 0.3697]], "relaxed_in": "r²SCAN", "starting_structure": "a calculated one, made by putting other elements into a structure from the Materials Project or the Crystallography Open Database and relaxing it with the learned potential PET-OMat"}, "ground_state": {"method": "r²SCAN", "program": "dft", "energy_above_hull_meV_per_atom": 0, "magnetic_order": "antiferromagnetic"}, "notes_on_the_results": {"notes": ["The gap of these bands, 0.91 eV, is well under HSE06's, 1.86, so their edges may be other states than the real ones, or have other shapes.", "The magnetic cell is twice as large as the crystal's primitive cell. That folds the bands, so the next band can be the same one, brought from another wavevector.", "The remaining notes are on the crystal's structure and ground state.", "In its magnetic order, a distortion strains the crystal by up to 0.6% and shifts atoms by up to 0.05 Å, which is averaged out in the structure that is given."], "on_the_method": {"known_error": "We have no test on magnets or on bands as narrow as its holes', whose masses depend strongly on the functional, and whose real carriers often hop as small polarons."}}, "run_times": {"this_property": ["r²SCAN single point with band energies, 6 runs (12 atoms, 256 k-points, spin-polarised): from 20 s (bands at 2 k-points) to 46 s (bands at 320 k-points) on 16 vCPUs, summing to 2.8 min.", "BoltzTraP2, band interpolation and Boltzmann transport (12 atoms, 20 bands, 591 irreducible k-points): 12 s on 4 vCPUs (AMD EPYC).", "Together these used 45 vCPU-minutes."]}}